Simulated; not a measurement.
{"formula": "HfRh", "space_group": "Pm-3m", "property": "sound speeds, the Debye temperature, and rough estimates of the thermal conductivity", "method": {"name": "Christoffel's equation for sound, starting from the crystal as relaxed in vdW-DF2", "program": "VASP 6.6.1", "run_in": "vdW-DF2", "by_quantity": ["Debye temperature, longitudinal speed of sound, transverse speed of sound: vdW-DF2, from the elastic constants"], "in_general": "The elastic constants, from strained cells in the ground state's own method, give the speeds and the Debye temperature. Cahill's model gives the conductivity of a glass, and Slack's formula a rough one for the crystal, with no scattering calculated and the anharmonicity guessed from Poisson's ratio. In our test on 51 measured crystals, with r²SCAN's elastic constants, Slack's was typically off by a factor of 2.6, either way. The ground state's own program gives the stresses. Our own scripts fit the elastic constants to them, and apply the published formulas."}, "structure": {"cell": {"a": 3.339}, "sites": [["Hf", "1a", 0, 0, 0], ["Rh", "1b", 0.5, 0.5, 0.5]], "relaxed_in": "vdW-DF2", "starting_structure": "a measured one from the Crystallography Open Database"}, "values": {"longitudinal_sound_speed_of_a_polycrystal_in_km/s": 3.88, "shear_sound_speed_of_a_polycrystal_in_km/s": 1.4, "Debye_mean_of_the_sound_speeds_in_km/s": 1.55, "highest_sound_speed_in_any_direction_in_km/s": 4.13, "lowest_sound_speed_in_any_direction_in_km/s": 0.91, "acoustic_impedance_of_a_polycrystal_in_MRayl": 48.7, "Debye_temperature_from_the_elastic_constants_in_K": 174, "least_lattice_thermal_conductivity_at_300_K_by_Cahill's_model_in_W/(m_K)": 0.5, "lattice_thermal_conductivity_at_300_K_by_Slack's_formula_in_W/(m_K)": null}, "notes_on_the_results": {"notes": ["Sound, from the elastic constants by VASP's vdW-DF2: in a polycrystal 3.88 km/s lengthwise and 1.40 in shear, from a bulk modulus of 157 GPa, a shear modulus of 24.5 GPa and a density of 12.55 g/cm³. Its acoustic impedance is 48.7 MRayl.", "The three waves' speeds in km/s are 3.69, 1.84 and 1.84 along a. Over all directions they range from 0.91 to 4.13.", "Debye temperature: 174 K, from a mean speed of 1.55 km/s, which is over the single crystal's directions and weights the slowest waves most.", "Cahill's model gives 0.50 W/(m K) at 300 K for the conductivity that its lattice would have as a glass, which is roughly the least that it could have.", "In vdW-DF2 it is a metal, whose electrons carry and scatter heat, so Slack's estimate is left out."]}, "run_times": {"this_calculation": ["The learned potential PET-OMat, finite-difference Hessian to precondition DFT's relaxation, 2 runs (2 atoms): 1 s each on 4 vCPUs (AMD EPYC).", "VASP, vdW-DF2 relaxation in a fixed cell for the elastic constants, 2 runs (2 atoms, 24×24×24 k-mesh, 1 step): 2.5 to 4.1 min each on 16 vCPUs (AMD EPYC).", "Together these used 1.8 vCPU-hours."]}}